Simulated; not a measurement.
{"property": "capture of carriers at a defect's level", "host": "β-Si₃N₄", "formula": "Si3N4", "space_group": "P6_3/m", "defect": "B on a site of Si next to Si on a site of N", "symbol": "B_Si–Si_N", "level": "(-1/-2)", "lies_on": "site 1 of N's 2 kinds (3 Si at a mean 1.73 Å in the crystal)", "method": "Every value is calculated by DFT, and not measured, in our plane-wave PAW DFT code. Each is under its method's name: the screened hybrid HSE06; DD-r²SCAN, which is r²SCAN with a share of 1/ε∞ = 0.248 of unscreened exact exchange; the middle-range hybrid HISS; or plain r²SCAN, whose gap is too narrow. The cell has 168 sites, on r²SCAN's lattice, with one mean-value k-point and smooth cutoffs centred on 480 eV (HSE06 and HISS) and 510 eV (DD-r²SCAN and r²SCAN). Each charge's start came from a search of many sites, shapes and spins in r²SCAN and HSE06, on an earlier build. HSE06 relaxed those starts. To find two states that a downhill path joins, one charge's structure is then given the other charge and relaxed. Each method relaxed both states at those spins, and followed each along the line through the minima, with closed shells kept unpolarised. Lower electronic states were searched for at both minima's structures, and not at the other points. The points take a looser SCF tolerance than the default, which moved a test's energy by under 0.2 meV. Where the carrier leaves its orbital on the defect, the difference of the two curves is extended as a straight line. Levels have Kumagai and Oba's correction (Phys. Rev. B 89, 195205), and count from that method's own band edges. The ions beyond the cell are added, as a second vibration that a point charge displaces, to the relaxation energies, Huang–Rhys factors, light, barriers and cross-sections. Cross-sections follow Alkauskas, Yan and Van de Walle (Phys. Rev. B 90, 075202), on each method's anharmonic curves. All take HSE06's electron–phonon coupling with the bands within 26 meV of the edge, uncorrected for the cell's charge, and a point charge's Sommerfeld factor at HSE06's harmonic mean mass. That analysis is by our own code. There is no spin–orbit coupling, dispersion term, vibrational entropy or narrowing of the gap by vibrations.", "lab_check": {"result": "This kind missed most of the marks that were set before it was compared with measurements. Only its levels passed. The figures are HSE06's, mostly for Si, Ge and GaN, and no gate oxide or silicon nitride was checked.", "levels": "Passed in HSE06 and DD-r²SCAN, and missed in the other two. 55 of 57 were found, and missed by 0.13 eV on average (10% of the gap), and by up to 0.67. DD-r²SCAN's missed by 0.13, HISS's by 0.18 and r²SCAN's by 0.28. Differences within a host missed by 0.14 eV, which is 90% of their mean size, though those over 0.2 eV had the right sign in 93% of pairs. The only three in oxides (Ga₂O₃ and ZnO) were all about 0.4 eV too shallow (34 to 71% of their depth). HSE06's gaps of GaN and AlN are 8% too narrow, and the other hybrids' 5 to 16% too wide. Oxides' gaps may be further off.", "relaxation_energies": "Missed. 20 were too large by 0.17 eV on average (53% of the measured mean), as an offset and not a factor, and the other hybrids' were larger still. In GaN about 0.07 eV of that comes from how the measured ones are defined. Changes within a host were good to 28%, and those over 0.1 eV had the right sign in 96% of pairs. Ten phonon energies were 37% too low, largely as they leave out the ions beyond the cell.", "light": "Missed. All 16 energies were too low, by 0.45 eV on average (17%; DD-r²SCAN's missed by 12% and HISS's by 11%) and by up to 1.3 in ZnO, though changes over 0.2 eV within a host all had the right sign. Ten widths in GaN were within 11% on average, but their order was unreliable.", "cross_sections": "Missed badly. 30 of 44 got a value. The 16 that release under three times their relaxation energy were off by a median factor of 10, and by up to 10⁵. The other 14 were off by a median factor of about 6,000, and by up to 10¹⁰ or more, nearly all too low, as were all 7 at attractive centres.", "barriers": "Missed. The cross-sections' own had a value for only 11, which missed by 0.02 eV on average, or as much as their size. Of the 16 classical barriers on the curves, 8 were under 0.1 eV, and the rest were 0.12 to 2.3 eV. So a high barrier or a small cross-section here doesn't show that the real capture is slow."}, "known_error": "A random sample, of 69 levels of 25 defects, was repeated in HSE06 in a cell about twice as large, at one k-point. In gaps over 2 eV the levels moved by 0.3% of the gap on average, the relaxation energies by 1.5% of their mean and the barriers by 5% of theirs. In narrower gaps those were 1.3%, 7% and 27%, the last mostly in a few cases. Cross-sections typically moved under twofold, but at worst by over 10⁵ (in Ge). By the later, fuller set of those repeats, about one in nine distances between the minima, and one in seven Huang–Rhys factors, moved by 10% or more. Searching 26 crossings in all coordinates changed their barriers by about 20% of their mean, and lowered 5 by over 0.1 eV. In a small cell, VASP's HSE06 repeated 172 sums of the two relaxation energies to 0.3% of their mean in the wider gaps, and to 0.5% in the narrower. In one more it ended in another electronic state, and was 55% higher. A barrier that rests on an extended curve is rough. Searching 61 defects again, with three times the random moves, found a lower state at 7 of their 183 stable charges (4%).", "definitions": "Q is the mass-weighted distance along the straight line from the higher charge's minimum (x = 0) to the lower's (x = 1). A charge's relaxation energy is its energy at the other's structure above its own minimum. Its phonon energy is from the cell's curvature along Q about that minimum, and its Huang–Rhys factor counts the phonons in its relaxation. A barrier on the curves is the least classical energy at which the two states meet, with the carrier at its band's edge. Tunnelling or a crossing off the line can make a real activation energy far lower, and a repulsive centre's field adds to it. Marcus's is (released − λ)²/4λ, for the mean relaxation energy λ, where the two are within twofold. A capture is inverted if it releases more than the final charge's relaxation energy. Light's energies are vertical ones, between the level and that band's edge. They're given where they lie in the gap and both charges keep the carrier on the defect, and don't show that it glows. A width is at half height, for a Gaussian. It takes one vibration along the line for all those in the cell, and so is narrower than they would give wherever soft and stiff ones both take part. A cross-section is for direct capture by many phonons alone, into one final structure, and is the coefficient over √(3kT/m), with the density-of-states mass. It leaves out capture through excited or hydrogen-like states, other vibrations, Auger capture and light, so a real one can be far larger. The carrier is taken to be in its band, though many oxides trap holes by themselves. A host's atom between the sites, with an empty site beside it, has sometimes just swung aside by about 1 Å, with its bonds whole. A small v is a vacancy.", "notes_with_values_in_HSE06_unless_they_name_another_method": ["Some of these results are doubtful; see the notes after them."], "band_gap_eV": {"HSE06": 5.77, "DD-r²SCAN": 6.95, "HISS": 6.62, "r²SCAN": 4.99}, "level_above_valence_band_eV": {"HSE06": 4.96, "DD-r²SCAN": 5.69, "HISS": 5.67, "r²SCAN": 4.39}, "distance_between_the_minima_u½Å": {"HSE06": 1.01, "DD-r²SCAN": 0.97, "HISS": 0.96, "r²SCAN": 1.0}, "longest_move_of_an_atom_Å": {"HSE06": 0.14, "DD-r²SCAN": 0.13, "HISS": 0.13, "r²SCAN": 0.14}, "part_of_each_relaxation_energy_from_ions_beyond_the_cell_eV": 0.21, "states": [{"charge": -1, "net_spin_μB": 1, "structure_in_HSE06": "One Si lies on a 3-fold site of N, with 1 B at 1.92 Å, 2 Si at 2.13 to 2.14 Å and 1 N at 2.76 Å. One B lies 0.41 Å from a 4-fold site of Si, with 3 N at 1.58 to 1.60 Å and 1 Si at 1.92 Å. Those two atoms are 1.92 Å apart.", "relaxation_energy_eV": {"HSE06": 0.72, "DD-r²SCAN": 0.73, "HISS": 0.74, "r²SCAN": 0.7}, "phonon_energy_meV": {"HSE06": 65, "DD-r²SCAN": 68, "HISS": 70, "r²SCAN": 65}, "Huang_Rhys_factor": {"HSE06": 9.5, "DD-r²SCAN": 9.3, "HISS": 9.3, "r²SCAN": 9.2}}, {"charge": -2, "net_spin_μB": 0, "structure_in_HSE06": "One Si lies on a 3-fold site of N, with 1 B at 1.91 Å and 2 Si at 2.08 to 2.10 Å. One B lies 0.41 Å from a 4-fold site of Si, with 3 N at 1.59 to 1.61 Å and 1 Si at 1.91 Å. Those two atoms are 1.91 Å apart.", "relaxation_energy_eV": {"HSE06": 0.72, "DD-r²SCAN": 0.73, "HISS": 0.74, "r²SCAN": 0.69}, "phonon_energy_meV": {"HSE06": 65, "DD-r²SCAN": 69, "HISS": 70, "r²SCAN": 65}, "Huang_Rhys_factor": {"HSE06": 9.4, "DD-r²SCAN": 9.3, "HISS": 9.3, "r²SCAN": 9.1}}], "electron_capture": {"reaction": "B_Si–Si_N(-1) + e⁻ → B_Si–Si_N(-2)", "centre": "repulsive", "energy_released_eV": {"HSE06": 0.81, "DD-r²SCAN": 1.26, "HISS": 0.96, "r²SCAN": 0.6}, "barrier_on_the_curves_eV": {"HSE06": 0.0, "HISS": 0.02, "r²SCAN": 0.0}, "Marcus's_barrier_eV": {"HSE06": 0.0, "DD-r²SCAN": 0.1, "HISS": 0.02, "r²SCAN": 0.0}, "emitted_light_eV": {"HSE06": 0.09, "DD-r²SCAN": 0.53, "HISS": 0.21}, "absorbed_light_that_frees_the_carrier_eV": {"HSE06": 1.53, "DD-r²SCAN": 2.0, "HISS": 1.7, "r²SCAN": 1.3}, "direct_multiphonon_cross_section_at_300_K_cm²": {"HSE06": 7.7e-20, "DD-r²SCAN": 1.6e-20, "HISS": 5.7e-20, "r²SCAN": 7e-20}, "its_range_among_the_hybrids_in_decades": 0.7, "in_HSE06": {"coupling_eV_per_u½Å": 0.0046, "coupling_taken_at": "B_Si–Si_N(-2)", "Sommerfeld_factor_at_300_K": 0.0019, "coefficient_at_300_K_cm³_per_s": 1.1e-12, "cross_section_cm²": {"150 K": 1.2e-20, "450 K": 1.7e-19}, "its_activation_energy_near_300_K_eV": 0.06}}, "hole_capture": {"reaction": "B_Si–Si_N(-2) + h⁺ → B_Si–Si_N(-1)", "centre": "attractive", "energy_released_eV": {"HSE06": 4.96, "DD-r²SCAN": 5.69, "HISS": 5.67, "r²SCAN": 4.39}, "barrier_on_the_curves_eV": {"HSE06": "over 2.5", "DD-r²SCAN": "over 2.5", "HISS": "over 2.5", "r²SCAN": "over 2.5"}, "Marcus's_barrier_eV": {"HSE06": "over 2.5", "DD-r²SCAN": "over 2.5", "HISS": "over 2.5", "r²SCAN": "over 2.5"}, "emitted_light_eV": {"HSE06": 4.24, "DD-r²SCAN": 4.95, "HISS": 4.92, "r²SCAN": 3.69}, "its_width_at_0_K_eV": {"HSE06": 0.57, "DD-r²SCAN": 0.59, "HISS": 0.6, "r²SCAN": 0.57}, "absorbed_light_that_frees_the_carrier_eV": {"HSE06": 5.67, "DD-r²SCAN": 6.42, "HISS": 6.41}, "doubts_on_the_cross_section": "In HSE06 the capture releases over three times its relaxation energy, where one vibration gives far too little, and other routes usually take over. An attractive centre often captures much faster through its hydrogen-like states.", "direct_multiphonon_cross_section_at_300_K_cm²": {"HSE06": "under 1e-24", "DD-r²SCAN": "under 1e-24", "HISS": "under 1e-24", "r²SCAN": "under 1e-24"}, "in_HSE06": {"coupling_eV_per_u½Å": 0.024, "coupling_taken_at": "B_Si–Si_N(-1)", "Sommerfeld_factor_at_300_K": 41.0}}, "agreement_between_methods": {"the_level_lies": {"in the gap's upper half": "HSE06, DD-r²SCAN, HISS and r²SCAN"}, "the_lower_barrier_on_the_curves_is": {"the electron's": "HSE06, DD-r²SCAN, HISS and r²SCAN"}, "the_electron's_capture_is": {"inverted": "HSE06, DD-r²SCAN and HISS", "not inverted": "r²SCAN"}, "the_hole's_capture_is": {"inverted": "HSE06, DD-r²SCAN, HISS and r²SCAN"}, "range_of_λ_among_the_hybrids_as_percent_of_its_mean": 4}, "atoms_in_HSE06": {"orbital_that_takes_the_carrier": "By Löwdin's projections at x = 0.5 and one k-point, which can make like atoms differ, it has 59% on Si1 (mostly p), 6% on N5 (mostly p), 6% on N4 (mostly p) and 5% on Si2 (mostly p), and 2% on the half of the atoms that is furthest from the defect.", "bonds_and_near_distances_that_change_most_Å_from_-1_to_-2": ["Si2–Si1 2.128 → 2.077", "Si3–Si1 2.139 → 2.100", "Si3–N7 1.740 → 1.762", "Si3–N6 1.741 → 1.762", "Si4–N9 1.748 → 1.769", "Si2–N8 1.738 → 1.758"], "columns": "atom | place at x = 0, in Å from the defect's middle | move to x = 1, in Å | moments at x = 0 and 1, in μB", "nearest_atoms": ["Si1 | 0.07 0.96 0.00 | -0.02 -0.01 -0.01 | 0.45 0.00", "B1 | -0.07 -0.96 0.00 | 0.00 0.00 0.00 | 0.01 0.00", "N1 | 1.43 -1.44 0.00 | 0.00 -0.01 0.00 | 0.00 0.00", "N2 | -0.82 -1.27 -1.38 | 0.01 -0.04 -0.01 | 0.01 0.00", "N3 | -0.82 -1.27 1.38 | 0.01 -0.03 0.01 | 0.01 0.00", "Si2 | -1.54 2.35 0.00 | 0.04 -0.02 0.00 | 0.07 0.00", "Si3 | 1.95 1.98 0.00 | -0.06 -0.03 0.00 | 0.06 0.00", "N4 | 0.12 1.15 2.83 | 0.01 -0.01 0.14 | 0.08 0.00", "N5 | 0.12 1.16 -2.83 | 0.01 -0.01 -0.14 | 0.08 0.00", "N6 | 2.72 1.51 1.49 | 0.01 0.01 0.00 | 0.01 0.00", "N7 | 2.72 1.51 -1.50 | 0.01 0.01 0.00 | 0.01 0.00", "N8 | -1.46 3.25 1.49 | -0.02 0.02 0.00 | 0.02 0.00", "Si4 | -1.28 2.21 -2.87 | 0.02 -0.01 0.03 | 0.02 0.00", "N9 | -1.30 3.15 -4.34 | -0.01 0.00 0.01 | 0.00 0.00"]}, "curves_in_HSE06": {"columns": "x | Q in u½Å | the cell's energy in eV above its own minimum, of B_Si–Si_N(-1) | of B_Si–Si_N(-2). Brackets mark a point that the curve leaves out, as one charge's electrons are changing their state there or before it, and a dash one that wasn't obtained.", "points": ["-2.28 | -2.31 | 2.559 | (4.325)", "-1.65 | -1.68 | 1.391 | (3.182)", "-1.08 | -1.09 | 0.598 | 2.088", "-0.52 | -0.53 | 0.140 | 1.158", "0.00 | 0.00 | 0.000 | 0.509", "0.25 | 0.25 | 0.032 | 0.288", "0.50 | 0.51 | 0.128 | 0.129", "0.75 | 0.76 | 0.289 | 0.032", "1.00 | 1.01 | 0.513 | 0.000", "1.52 | 1.54 | 1.181 | 0.142", "2.07 | 2.10 | 2.182 | 0.601", "2.63 | 2.67 | 3.506 | 1.402", "3.22 | 3.26 | 5.216 | 2.602"]}, "host_crystal": {"primitive_cell_Å": ["0.0000 0.0000 -2.9061", "3.8027 -6.5865 0.0000", "-7.6055 0.0000 0.0000"], "supercell_matrix": [[0, 2, 1], [0, 1, -1], [-4, -1, 0]], "nearest_image_Å": 13.2, "means_over_directions_in_r²SCAN": {"optical_permittivity": 4.02, "static_permittivity": 7.75, "mean_longitudinal_optical_phonon_meV": 130}, "masses_of_one_band_and_valley_in_HSE06": {"electron": {"density_of_states": 0.71, "harmonic_mean": 0.47}, "hole": {"density_of_states": 1.0, "harmonic_mean": 0.96}}}, "notes_on_the_results": {"notes_with_values_in_HSE06_unless_they_name_another_method": ["B_Si–Si_N(-1) is never the lowest charge (a negative U), by at least 0.28 eV: 0 and -2 are equal at 3.98 eV from the valence band's edge, though their lowest states and its own aren't all on one kind of site.", "The search for starts, in HSE06 or r²SCAN, met a state well under its own lowest B_Si–Si_N(-1), at this charge or another, in which the host had rearranged further or another defect had formed. That state wasn't taken as a start.", "This B_Si–Si_N(-2) lies 1.25 eV above the lowest that was found at that charge, which lies on site 2 of N's 2 kinds (3 Si at a mean 1.74 Å in the crystal). The level between the two charges' lowest states, which needs a change of site, is at 3.71 eV from the valence band's edge.", "The search for starts, in HSE06 or r²SCAN, met a state well under its own lowest B_Si–Si_N(-2), at this charge or another, in which the host had rearranged further or another defect had formed. That state wasn't taken as a start."]}, "run_times": ["HSE06 relaxation and search for lower electronic states in our DFT code, 4 runs (168 atoms): 17 to 27 s each on one H100.", "HSE06 in our DFT code: both charges' relaxations, the points of both curves, and the searches for lower electronic states (168 atoms): 119 s on one H100.", "HSE06 relaxation of the perfect supercell, and band edges in the primitive cell, in our DFT code (168 atoms): 27 s on one H200.", "HSE06 electron–phonon couplings with the band edges in our DFT code (168 atoms): 113 s on one H100.", "DD-r²SCAN in our DFT code: both charges' relaxations, the points of both curves, and the searches for lower electronic states (168 atoms): 158 s on one H100.", "DD-r²SCAN relaxation of the perfect supercell, and band edges in the primitive cell, in our DFT code (168 atoms): 17 s on one H200.", "HISS in our DFT code: both charges' relaxations, the points of both curves, and the searches for lower electronic states (168 atoms): 179 s on one H100.", "HISS relaxation of the perfect supercell, and band edges in the primitive cell, in our DFT code (168 atoms): 37 s on one H200.", "r²SCAN in our DFT code: both charges' relaxations, the points of both curves, and the searches for lower electronic states (168 atoms): 542 s on 32 vCPUs (AMD EPYC 9755).", "r²SCAN relaxation of the perfect supercell, and band edges in the primitive cell, in our DFT code (168 atoms): 12 s on 32 vCPUs (AMD EPYC)."]}